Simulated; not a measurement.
{"formula": "Li2NiCl4", "space_group": "Cmmm", "property": "band gap", "method": {"name": "HSE06, without phonons or spin–orbit coupling", "program": "dft", "known_error": "In our tests on 44 magnetic insulators of 3d metals, HSE06 missed the measured gap, mostly an edge of absorption, by 0.7 eV on average, and was usually too wide."}, "notes": ["Whether the gap is direct is judged in the zone of the magnetic cell, which is twice as large as the crystal's primitive cell and folds its bands.", "Excitations within a partly filled d shell can absorb light far below this gap.", "The remaining notes are on the crystal's structure and ground state.", "r²SCAN+U can choose the wrong magnetic order, or give one to a crystal that really has none."], "structure": {"cell": {"a": 7.243, "b": 10.202, "c": 3.545}, "sites": [["Li", "4e", 0.25, 0.25, 0], ["Ni", "2c", 0.5, 0, 0.5], ["Cl", "4g", 0.2709, 0, 0], ["Cl", "4j", 0, 0.263, 0.5]], "relaxed_in": "r²SCAN+U (U = 2.4 eV on Ni)", "starting_structure": "a calculated one, made by putting other elements into a structure from the Materials Project or the Crystallography Open Database and relaxing it with the learned potential PET-OMat"}, "values": {"band_gap_eV": 4.43, "gap_type": "indirect", "least_direct_gap_eV": 4.54, "sizes_of_the_largest_moments_within_atomic_spheres_μB": {"Ni": 1.69}}, "ground_state": {"method": "r²SCAN+U", "program": "dft", "energy_above_hull_meV_per_atom": 0, "band_gap_eV": 3.38, "magnetic_order": "antiferromagnetic"}, "run_times": {"this_property": ["HSE06 single point with band energies (14 atoms, 30 k-points, bands at 10 k-points, spin-polarised): 18 s on 16 vCPUs (AMD EPYC)."]}}